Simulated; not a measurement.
{"formula": "Ac2ZrP2N6", "space_group": "R-3m", "property": "effective masses", "method": {"name": "r²SCAN without spin–orbit coupling or phonons, as the bare bands' conductivity masses, averaged over each edge's carriers at 300 K", "program": "The DFT code and BoltzTraP2 26.3.1", "known_error": "In our tests against HSE06 with spin–orbit coupling, r²SCAN's mean masses were 8% off for the electrons of 12 semiconductors and 13% off for the holes of nine, which were mostly too light."}, "notes": ["A carrier's mass is the harmonic mean over directions.", "The distance to the next band is the least at one k-point, among the states within 0.1 eV of the edge.", "Spin–orbit coupling on its heavy atoms can change the masses markedly.", "Coordinates of k are in the reciprocal axes of the conventional cell.", "The remaining notes are on the crystal's structure and ground state.", "The gap in r²SCAN is typically 20 to 30% too narrow, by our tests."], "values": {"electron_mass_mₑ": 0.71, "electron_masses_by_direction_mₑ": {"in the ab plane": 0.92, "along c": 0.49}, "electron_density_of_states_mass_mₑ": 1.3, "effective_density_of_conduction_states_at_300_K_per_cm3": 3.5e+19, "conduction_bottom_at": "Γ", "distance_to_the_next_conduction_band_eV": 0.0, "hole_mass_mₑ": 0.77, "hole_masses_by_direction_mₑ": {"in the ab plane": 1.2, "along c": 0.46}, "hole_density_of_states_mass_mₑ": 0.86, "effective_density_of_valence_states_at_300_K_per_cm3": 2e+19, "valence_top_at": "zone-boundary point k = (0, 0, 1.5)", "distance_to_the_next_valence_band_eV": 0.65}, "structure": {"cell": {"a": 5.706, "c": 16.549}, "sites": [["Ac", "6c", 0, 0, 0.2331], ["Zr", "3a", 0, 0, 0], ["P", "6c", 0, 0, 0.4366], ["N", "18h", 0.1587, 0.8413, 0.5877]], "relaxed_in": "r²SCAN", "starting_structure": "a calculated one from the Alexandria database"}, "ground_state": {"method": "r²SCAN", "program": "dft", "energy_above_hull_meV_per_atom": 0, "magnetic_order": "none"}, "notes_on_the_results": {"notes": ["Two bands meet at the conduction bottom, to within 5 meV."]}, "run_times": {"this_property": ["r²SCAN single point with band energies, 2 runs (11 atoms, 4×4×4 k-mesh): 9 s (bands at 49 k-points) and 29 s (bands at 75 k-points) on 4 vCPUs.", "r²SCAN single point with band energies, 4 runs (11 atoms, 4×4×4 k-mesh): from 9 s (bands at 207 k-points) to 17 s (bands at 320 k-points) on 16 vCPUs, summing to 50 s.", "BoltzTraP2, band interpolation and Boltzmann transport (11 atoms, 4 bands, 532 irreducible k-points): 27 s on 4 vCPUs (Intel Xeon).", "Together these used 18 vCPU-minutes."]}}